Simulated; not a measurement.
{"material": "amorphous Zr₇₇Y₂₃ oxide", "nominal_atomic_percent": {"O": 65.34, "Y": 7.97, "Zr": 26.69}, "how_its_cells_were_made": "The learned potential PET-MAD-S 1.6 cooled 6 melts of about 100 atoms (starting temperature 3700 to 4400 K) at 97 to 290 K/ps, with its pressure corrected to DFT's, to 45% of their starting temperature, and then to 300 K in a few ps. VASP, in r²SCAN+rVV10 without spin, then relaxed each glass's atoms and volume at 0 K. Springs kept the hot anions from pairing. So fast a quench leaves more disorder than a real glass has, and the composition may really crystallise or unmix.", "cell": "Number 6 of 6. One cell's values scatter about the glass's.", "atoms_in_the_cell": {"O": 64, "Y": 8, "Zr": 26}, "structure": {"method": "A learned potential's quench, last relaxed in r²SCAN+rVV10 by our DFT code.", "cubic_cell_side_angstrom": 10.723, "positions_angstrom": {"O": [[2.49, 0.17, 4.65], [1.86, 4.96, 7.48], [1.5, 3.54, 0.67], [10.69, 8.89, 4.13], [5.13, 8.59, 6.68], [5.06, 6.29, 9.18], [3.77, 4.18, 4.64], [2.6, 2.56, 2.92], [3.71, 6.31, 6.34], [2.2, 6.37, 10.17], [6.19, 5.28, 0.35], [5.15, 2.66, 5.87], [7.55, 1.61, 1.74], [3.64, 3.13, 8.56], [5.5, 4.68, 7.34], [6.54, 8.22, 8.68], [0.17, 5.74, 2.51], [5.74, 2.73, 0.27], [5.42, 7.66, 0.86], [9.19, 1.77, 9.96], [2.84, 8.4, 1.26], [8.04, 10.13, 10.32], [10.36, 6.63, 5.96], [1.93, 6.43, 4.52], [0.0, 10.13, 10.17], [0.87, 0.55, 7.36], [2.38, 2.47, 6.23], [7.01, 0.28, 8.14], [8.12, 7.48, 1.28], [4.29, 8.18, 3.82], [0.82, 2.76, 8.7], [10.47, 5.12, 9.56], [9.68, 9.56, 6.54], [6.38, 9.66, 1.9], [2.43, 1.05, 10.3], [7.04, 2.83, 8.81], [9.78, 4.46, 7.17], [7.75, 5.47, 8.89], [10.51, 1.31, 4.91], [2.12, 8.8, 6.14], [9.22, 1.97, 7.36], [0.65, 7.54, 8.19], [3.77, 9.04, 9.62], [7.66, 1.27, 4.5], [3.77, 4.38, 10.63], [10.5, 2.82, 2.25], [5.89, 6.14, 5.09], [7.44, 9.18, 4.25], [2.96, 5.76, 2.28], [5.08, 0.3, 4.78], [0.15, 3.92, 4.75], [8.51, 4.09, 0.43], [5.72, 5.27, 2.82], [9.04, 7.6, 9.68], [0.14, 7.95, 0.96], [5.34, 0.2, 10.23], [3.89, 0.17, 7.36], [8.09, 3.83, 3.38], [9.85, 0.17, 1.99], [4.29, 0.45, 2.14], [8.49, 6.6, 3.96], [5.45, 2.58, 3.16], [7.67, 3.94, 5.85], [7.98, 7.06, 6.69]], "Y": [[1.61, 8.52, 9.99], [3.67, 2.31, 1.01], [7.1, 1.82, 6.6], [1.34, 7.64, 2.77], [9.75, 5.97, 0.74], [9.39, 10.64, 8.42], [6.64, 7.57, 2.96], [0.31, 1.54, 0.41]], "Zr": [[9.31, 9.29, 0.81], [7.01, 7.03, 10.19], [9.0, 3.6, 8.99], [1.23, 4.09, 2.82], [5.91, 6.73, 7.16], [6.13, 4.08, 4.57], [7.11, 1.24, 10.3], [4.52, 9.57, 0.9], [5.53, 4.24, 9.38], [1.65, 6.84, 6.52], [9.23, 1.7, 3.27], [3.94, 6.16, 4.14], [6.91, 3.82, 1.66], [9.19, 5.04, 5.04], [9.56, 6.52, 8.03], [3.68, 1.89, 4.49], [0.23, 2.71, 6.54], [8.91, 8.26, 5.15], [3.92, 9.48, 5.36], [5.29, 9.79, 8.43], [3.91, 6.31, 0.53], [2.54, 1.34, 8.28], [1.83, 4.44, 9.57], [3.63, 4.18, 6.71], [6.28, 0.49, 3.13], [0.68, 10.26, 5.5]]}}, "density": {"method": "The volume that VASP's r²SCAN+rVV10 gave after the learned potential's quench.", "known_error": "It was 4% from the measured density (root mean square) in 45 oxide glasses and dense films.", "g_per_cm3": 5.53}, "thermal_conductivity": {"method": "Calculated by the harmonic theory of Allen and Feldman, in r²SCAN+rVV10 without spin, by our plane-wave PAW DFT code. That relaxed the cell's atoms again at its volume, to 0.003 eV/Å, and found its force constants by perturbation theory, at 500 eV and Γ. They were interpolated to 4×4×4 wavevectors, with the long-ranged forces of the Born charges. A mode's diffusivity sums its couplings to the others by the heat flux, and we gave that sum's delta function a Gaussian's standard deviation of 1.1 meV, which is four spacings of the lower half of the modes. The modes have Bose–Einstein statistics, and the structure is frozen at every temperature. Anharmonicity, the long free paths of sound waves, any electrons' heat and a film's interfaces are left out.", "known_error": "It usually reads low, and it failed its check on films. For about 55 bulk oxide glasses at room temperature, it gave a median 0.8 of the measured value, and 0.65 to 1.1 for eight in ten. About a quarter of those were measured as diffusivities, which we multiplied by our own heat capacities. For 19 oxide and nitride films the median was 0.8 too, but that range was 0.5 to 1.6, and it predicted the changes between one laboratory's films no better than assuming none. In–Zn and In–Ga–Zn oxides read 0.45 to 0.75, and no oxide of Hf or Zr could be checked. Other temperatures are nearly unchecked, and the cold values can be much lower still, as Si₃N₄'s was at 100 K.", "at_300_k_w_per_m_k": 1.02, "along_x_y_and_z_at_300_k_w_per_m_k": [1.04, 0.999, 1.01], "by_temperature_w_per_m_k": {"100 K": 0.492, "150 K": 0.701, "200 K": 0.847, "250 K": 0.947, "300 K": 1.02, "400 K": 1.1, "500 K": 1.14, "600 K": 1.17}}, "dielectric_response": {"method": "Perturbation theory in r²SCAN+rVV10 by our DFT code, on a shifted 2×2×2 mesh, with the ions' part from the harmonic modes at Γ. One soft mode can dominate that part in a cell.", "known_error": "These weren't themselves checked against measurements. In 356 oxide cells both constants were a median 2% above those of a method in VASP, whose static constant erred by about 25% against measured oxides. That one was 1.6 to 1.8 times too high for five of nine films with much La or Zr, and only 0.4 to 0.6 of the four highest measured constants, those of Nb₂O₅, SrTa₂O₆, LaLuO₃ and a bismuth borate.", "electronic_dielectric_constant": 4.6, "static_dielectric_constant": 24.9, "mean_born_charges_e": {"O": -2.56, "Y": 3.95, "Zr": 5.09}}, "notes_on_the_results": {"remarks": ["5 of the 6 melts showed Bragg peaks at first, and ended amorphous only when cooled again, faster."]}, "run_times": ["r²SCAN+rVV10 relaxation, perturbation theory with a field and Allen–Feldman sums in our DFT code (98 atoms): 560 s on 16 vCPUs (AMD EPYC)."]}